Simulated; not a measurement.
{"formula": "CaZrIr4", "space_group": "F-43m", "property": "orbital make-up of the electronic states", "method": {"name": "r²SCAN, with Löwdin's projections of the states", "program": "our DFT code", "known_error": "In our tests on 61 crystals, our DFT code and VASP agreed within 0.05 eV on a centre and 1 point on a share nine times in ten, but another choice of orbitals often changes a share by 10 to 60% of itself, and typically moves a centre by 0.1 eV, or by 0.3 for an early metal's d and 0.7 for a metal's p."}, "notes": ["Our DFT code projects the states on free atoms' orbitals, made orthogonal by Löwdin's method, and our own script averages over energy, so counts and shares are approximate.", "A shell's centre is the mean energy of the middle 80% of its filled states, over all its element's atoms, and its marks are the means around their 10% and 90% points. Its count includes its share of the bonds, so a formally empty shell has one too.", "Energies are from the Fermi level, and states are counted down to −12 eV, or −17 for Zr 4d. A shell may have gaps between its marks, so its centre is a mean and needn't be a level. Weight in a distant band can pull a mark far out, and the centre too.", "Densities of states are of both spins, and are converged to about 5%, except beside narrow peaks and in dips. Those at the Fermi level are averaged over about 0.1 eV, so beside a steep edge they take in its tail.", "The rest of the states lies in shells that aren't named, such as most elements' outer s, or in no orbital, as between the atoms. Most metals' empty p shells aren't projected on, so their neighbours' counts and shares take in part of that weight.", "The empty d shell of Ca is projected on for the shares, and not for the counts.", "The d shell of Ca is wide enough to take in part of the neighbours' states, so its weight at the Fermi level can be too high.", "These states are calculated without spin–orbit coupling, which would split Ir 5d."], "values": {"filled_shells": {"Zr 4d": {"electrons_per_atom": 3.0, "centre_eV": -2.61, "lower_mark_eV": -5.2, "upper_mark_eV": -0.5}, "Ir 5d": {"electrons_per_atom": 8.0, "centre_eV": -3.11, "lower_mark_eV": -5.5, "upper_mark_eV": -0.6}}, "states_at_the_fermi_level_per_eV_per_atom": 0.43, "mean_states_per_eV_per_atom_in_ranges_from_the_fermi_level": {"−1.5 to 0 eV": 1.05, "−0.3 to 0 eV": 1.29, "0 to 0.3 eV": 0.24, "0 to 1.5 eV": 0.67}, "shares_at_the_fermi_level_percent": {"Ir 5d": 80, "Zr 4d": 12, "Ca 3d": 3, "the rest": 5}, "states_at_the_fermi_level_per_eV_per_atom_of_its_element": {"Ca 3d": 0.068, "Zr 4d": 0.31, "Ir 5d": 0.52}}, "structure": {"cell": {"a": 7.441}, "sites": [["Ca", "4a", 0, 0, 0], ["Zr", "4c", 0.25, 0.25, 0.25], ["Ir", "16e", 0.6251, 0.6251, 0.6251]], "relaxed_in": "r²SCAN", "starting_structure": "a calculated one from the Alexandria database"}, "ground_state": {"method": "r²SCAN", "program": "our DFT code", "energy_above_hull_meV_per_atom": 66, "magnetic_order": "none"}, "notes_on_the_results": {"notes": ["Within 1.5 eV of the Fermi level the density of states, per eV and atom and averaged over about 0.1 eV, is highest (1.50) at −0.15 eV. It stays above half of that from −0.33 to −0.03 eV. Within 1.5 eV of the Fermi level it is lowest (0.21) at the upper end of that range."]}, "run_times": {"this_property": ["Our DFT code, r²SCAN single point with density of states, 2 runs (6 atoms, 8×8×8 k-mesh, 15×15×15 k-mesh for the density of states): 20 s each on 4 vCPUs (AMD EPYC).", "Of these, the runs added for the analysis of the shells used 80 vCPU-seconds.", "Of these, the runs added for the analysis of the Fermi level used 80 vCPU-seconds."]}}